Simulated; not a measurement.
{"formula": "InO", "space_group": "I4/mmm", "property": "core-level binding energy in X-ray photoemission", "of": {"line": "O 1s"}, "method": {"name": "HSE06 without the valence electrons' spin–orbit coupling, with a core electron taken out of one atom in a supercell of 36 atoms, and the valence electrons relaxed (ΔSCF)", "program": "dft", "known_error": "In our tests without moments, this calculation in HSE06 missed 25 measured lines of B to Ti by 0.45 eV on average, mostly on the low side."}, "notes": ["The hole leaves the supercell charged. The DFT code adds 0.46 eV for its periodic images, with the electrons' permittivity of 4.5 to 6.8 that it gives in r²SCAN.", "Counted from the valence band's top, an energy tells as much of that top as of the atom's charge, and a spectrum that is counted from the Fermi level would lie higher.", "The energies are the calculation's own, with no measured line to set their scale. In the supercell, the DFT code's search for a lower state of the electrons was off. Satellites, vibrations and surfaces are left out.", "The remaining notes are on the crystal's structure and ground state.", "The gap of an oxide of Zn, Cd, In or tetravalent Sn in r²SCAN is often half the real one."], "values": {"binding_energy_from_the_valence_band_top_eV": 527.78, "counted_from": "the valence band's top"}, "structure": {"cell": {"a": 3.914, "c": 9.507}, "sites": [["In", "4e", 0, 0, 0.1458], ["O", "4d", 0, 0.5, 0.25]], "relaxed_in": "r²SCAN", "starting_structure": "a calculated one from the Alexandria database"}, "ground_state": {"method": "r²SCAN", "program": "dft", "energy_above_hull_meV_per_atom": 0, "magnetic_order": "none"}, "notes_on_the_results": {"notes": ["The same calculation in plain r²SCAN gives 528.83 eV. Part of that difference is the core's own, and alike in all of the element's crystals."]}, "run_times": {"this_property": ["HSE06 single point (4 atoms, 243 k-points): 9 s on 16 vCPUs (AMD EPYC).", "r²SCAN DFPT permittivity and Born charges with their ground state (4 atoms, 512 k-points, further k-points of its own for the field's response): 33 s on 4 vCPUs (AMD EPYC).", "pydefect, image-charge correction: 3 s on 4 vCPUs (AMD EPYC).", "HSE06 ΔSCF core-level binding energy from a ground state and a spin-polarised core-hole run (36 atoms, 3×3×3 k-mesh): 12 min on 16 vCPUs (AMD EPYC).", "r²SCAN single point (4 atoms, 243 k-points): 5 s on 4 vCPUs (AMD EPYC).", "r²SCAN ΔSCF core-level binding energy from a ground state and a spin-polarised core-hole run (36 atoms, 3×3×3 k-mesh): 38 s on 16 vCPUs (AMD EPYC).", "Together these used 3.5 vCPU-hours."]}}